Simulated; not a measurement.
{"material": "amorphous SiO₂/largely crystalline HfO₂ with an oxide layer of 75% B and 25% P", "family": "dipole layers between amorphous silica and largely crystalline hafnia", "design": {"dopant": "P", "codopant": "B", "share": 75}, "added_cations_1e14_per_cm2": {"B": 5.44, "P": 1.81}, "method": "Learned potentials made this structure. NEP89 quenched the two films, and PET-MAD relaxed them, and then, with every mass set to 25 u, melted the middle of the stack at 5000 K, held it at 3200 K for 4.5 ps, cooled it to 1400 K in 9 ps and then to 100 K, and relaxed it. r²SCAN at 500 eV (PAW, Γ point, dipole correction) then relaxed it for up to 12 steps, towards 0.12 eV/Å. Atoms tagged 0 stayed where the potentials put them, and those tagged 2 moved as one body. The undoped stacks' and crystalline oxides' values were calculated beforehand in the DFT code, with the same PAW files. A threshold shift is the vacuum step of a blank, which is the same stack with a layer of HfO₂, less this stack's. In trials with P alone, no chain of bonds joined the silica to the hafnia in 3 of 16 cells. The shift of such a cell is that of two separate faces with the oxide between them, and not of a bonded gate stack.", "check_against_measurements": "This method missed its check: for six elements, differences between mean shifts were 0.32 V off, where 0.25 was allowed and predicting no change gives 0.44. That supports a large change's direction, and not its size. The other quantities are unchecked. No measured shift was compared for B. No measured shift was compared for P.", "limits": "There is no silicon channel, gate metal or fixed charge, and the layer was put at the interface by hand. The potentials have no explicit long-range electrostatics. PET-MAD's energies favour large dipoles more than r²SCAN's do, so it probably exaggerates differences between layers. The slab's free faces can set its gap. The melt's height is fixed by an assumed volume for each oxide, which the added thickness mostly repeats.", "note": "This is one small glass. Its step scatters from glass to glass by 0.6 to 1.2 V, depending on the layer, so only the mean of many is a prediction. A state's shares are as the DFT code divides it among the atoms, and another division would give other shares.", "zero_of_the_shifts": "The blank only adds HfO₂ to HfO₂, which should shift nothing, yet its vacuum step lies 0.26 ± 0.05 V from that of the stack with no layer, for an unknown cause. So the zero of these shifts is unsure by about that much, and those from the blank were mostly more negative than the measured ones.", "threshold_shift_of_all_cells_V": {"mean": -0.31, "standard_error": 0.099, "cells": 124, "mean_from_the_stack_with_no_layer": -0.061}, "r2SCAN": {"vacuum_step_hafnia_less_silica_eV": -1.236, "slab_gap_eV": 3.98, "highest_filled_state_shares": {"O": 0.95, "Si": 0.0, "Hf": 0.03, "B": 0.02, "P": 0.0}, "lowest_empty_state_shares": {"O": 0.44, "Si": 0.0, "Hf": 0.56, "B": 0.0, "P": 0.0}, "threshold_shift_V": -0.257, "largest_force_left_eV_per_angstrom": 0.087, "dopants": {"B": {"effective_coordination_number": 2.93, "oxygen_bond_angstrom": 1.371, "share_of_its_oxygens_on_Si": 0.06, "share_of_its_oxygens_on_Hf": 0.82}, "P": {"effective_coordination_number": 3.96, "oxygen_bond_angstrom": 1.535, "share_of_its_oxygens_on_Si": 0.0, "share_of_its_oxygens_on_Hf": 0.88}}, "Si_O_Si_bridges": 47, "oxygens_on_one_Si": 2, "O_O_bonds": 0}, "HSE06_on_that_structure": {"vacuum_step_hafnia_less_silica_eV": -1.335, "slab_gap_eV": 5.055}, "structure_from_the_learned_potentials": {"cell_angstrom": [10.5, 10.5, 29.0], "elements": "O Si Si O O Si Si O O Si O O Si O O O O O Si O O O O O O O O O Si O O Si O O O Si Si O O O Si O O O Si O O Si O O Si Si Si O Si O O O O Si O O Si Si Si O Si Si O O O O Hf Hf O Hf Hf O O O Hf Hf O O O O O O O O O O Hf O O O Hf Hf Hf O O O O O O Hf O Hf O O O O O O O O O Hf Hf Hf O O O Hf O O O Hf O O Hf Hf Hf O O Hf O O Hf O O Hf O Hf O O O O O B O B O P O P O B O O O O O B B B", "tags": "1000101111101001001100001010101011101111000010000101110001101010001001101211121122121222121222211212211122211212112222212111111212112122221111221111111111111111111111", "positions_angstrom": [[10.225, 0.057, 9.943], [2.773, 7.508, 6.056], [5.548, 6.995, 6.86], [3.584, 1.217, 7.801], [2.52, 1.359, 10.121], [3.217, 6.475, 8.566], [10.342, 5.01, 10.566], [2.749, 2.795, 12.231], [4.367, 10.035, 9.88], [4.553, 9.778, 11.499], [8.274, 2.515, 9.176], [2.497, 7.604, 7.655], [2.35, 1.298, 11.748], [8.548, 8.969, 5.898], [0.393, 4.509, 6.634], [10.296, 8.94, 12.097], [6.854, 7.806, 7.372], [10.115, 5.268, 8.997], [3.898, 0.999, 9.342], [4.288, 8.253, 11.899], [9.142, 8.653, 8.468], [6.147, 5.694, 6.098], [2.276, 0.732, 5.668], [8.913, 0.657, 7.435], [1.298, 4.348, 10.768], [10.33, 0.14, 5.29], [1.233, 2.634, 18.213], [8.212, 4.478, 7.341], [10.162, 10.454, 11.583], [4.796, 1.503, 5.518], [9.153, 4.049, 11.102], [2.027, 4.667, 6.588], [3.163, 6.716, 10.157], [8.688, 0.296, 12.108], [5.122, 2.006, 9.732], [0.05, 9.358, 8.888], [5.275, 3.605, 9.497], [3.438, 0.2, 12.242], [6.039, 10.258, 11.945], [1.867, 7.519, 12.539], [6.69, 4.342, 6.799], [7.545, 0.778, 5.174], [4.416, 7.71, 5.903], [2.776, 3.269, 6.178], [7.297, 0.562, 11.349], [5.593, 3.934, 7.941], [2.401, 5.958, 5.62], [9.656, 5.201, 7.45], [9.346, 6.672, 6.839], [7.209, 2.173, 11.587], [8.824, 0.057, 5.903], [2.775, 4.151, 11.355], [0.667, 7.776, 11.432], [0.903, 8.3, 9.872], [1.202, 10.078, 5.995], [2.55, 5.073, 8.076], [4.798, 6.534, 8.22], [10.321, 6.402, 11.36], [3.896, 4.132, 10.15], [6.364, 1.635, 5.931], [6.571, 4.185, 10.287], [6.475, 1.238, 7.513], [7.869, 3.251, 10.572], [3.366, 1.736, 6.285], [7.773, 1.135, 8.497], [0.888, 9.844, 7.586], [4.085, 6.689, 11.519], [8.456, 7.984, 7.163], [6.737, 3.186, 5.686], [3.357, 5.346, 12.329], [7.402, 0.186, 9.756], [1.851, 8.677, 5.402], [3.309, 9.359, 18.803], [4.566, 2.214, 23.4], [3.667, 2.818, 19.103], [8.026, 5.838, 19.684], [2.63, 4.185, 17.884], [2.815, 1.065, 23.824], [2.725, 0.317, 20.147], [6.229, 1.172, 20.0], [2.813, 10.131, 22.297], [6.318, 10.13, 22.295], [9.694, 6.679, 16.359], [4.566, 3.466, 21.818], [5.321, 1.699, 16.088], [6.318, 8.757, 23.765], [9.816, 8.756, 23.776], [8.077, 8.718, 21.813], [1.699, 9.281, 14.195], [2.814, 6.318, 23.825], [2.523, 7.814, 19.615], [4.566, 0.742, 22.009], [9.813, 4.876, 22.301], [8.065, 5.994, 22.005], [6.317, 1.065, 23.823], [10.376, 7.431, 18.427], [3.169, 9.704, 15.468], [4.565, 7.464, 23.397], [5.627, 4.762, 13.172], [1.058, 8.718, 21.813], [8.068, 3.468, 21.816], [7.725, 7.532, 18.869], [3.964, 8.586, 17.054], [0.95, 5.516, 17.769], [1.065, 0.745, 22.008], [2.812, 4.877, 22.303], [4.564, 5.992, 22.01], [1.527, 1.91, 20.036], [9.387, 3.29, 14.658], [6.317, 3.506, 23.771], [2.124, 10.3, 17.266], [8.068, 0.745, 22.005], [5.216, 9.644, 19.318], [0.062, 0.794, 19.471], [1.065, 3.467, 21.821], [2.812, 8.757, 23.765], [6.316, 6.316, 23.824], [8.068, 2.212, 23.398], [6.316, 4.878, 22.3], [4.695, 6.911, 16.11], [4.567, 8.717, 21.813], [6.216, 5.602, 17.08], [0.557, 1.799, 15.602], [5.422, 2.957, 19.838], [9.865, 5.379, 20.259], [6.345, 4.789, 20.18], [3.354, 3.237, 16.212], [8.067, 7.464, 23.396], [5.091, 9.276, 14.853], [9.811, 3.504, 23.775], [7.199, 1.242, 16.557], [0.322, 0.786, 17.397], [1.062, 7.465, 23.398], [2.42, 4.899, 19.967], [9.812, 6.312, 23.825], [9.816, 10.126, 22.299], [9.816, 1.061, 23.826], [1.063, 5.993, 22.009], [1.16, 6.428, 19.762], [3.621, 5.748, 17.225], [3.06, 7.529, 14.733], [8.548, 8.163, 17.179], [2.816, 3.507, 23.776], [1.065, 2.211, 23.403], [4.759, 3.125, 14.111], [7.545, 4.348, 13.561], [6.404, 3.157, 17.969], [7.346, 3.686, 15.833], [7.23, 10.307, 15.242], [8.15, 3.844, 14.622], [5.364, 6.012, 14.497], [2.166, 8.055, 13.813], [0.83, 0.931, 12.137], [7.043, 4.37, 17.222], [3.314, 1.143, 14.834], [4.159, 2.33, 15.285], [7.015, 0.055, 18.078], [0.035, 6.494, 17.404], [9.065, 2.015, 16.698], [9.536, 9.817, 17.055], [5.564, 6.086, 11.649], [8.315, 4.703, 18.017], [6.758, 8.13, 16.079], [9.881, 2.405, 15.606], [6.136, 0.091, 19.128], [6.348, 9.25, 15.341]]}, "structure_after_r2SCAN": {"cell_angstrom": [10.5, 10.5, 29.0], "elements": "O Si Si O O Si Si O O Si O O Si O O O O O Si O O O O O O O O O Si O O Si O O O Si Si O O O Si O O O Si O O Si O O Si Si Si O Si O O O O Si O O Si Si Si O Si Si O O O O Hf Hf O Hf Hf O O O Hf Hf O O O O O O O O O O Hf O O O Hf Hf Hf O O O O O O Hf O Hf O O O O O O O O O Hf Hf Hf O O O Hf O O O Hf O O Hf Hf Hf O O Hf O O Hf O O Hf O Hf O O O O O B O B O P O P O B O O O O O B B B", "tags": "1000101111101001001100001010101011101111000010000101110001101010001001101211121122121222121222211212211122211212112222212111111212112122221111221111111111111111111111", "positions_angstrom": [[10.226, 0.091, 9.909], [2.773, 7.508, 6.056], [5.548, 6.995, 6.86], [3.584, 1.217, 7.801], [2.51, 1.486, 10.108], [3.217, 6.475, 8.566], [10.344, 5.065, 10.569], [2.724, 2.931, 12.225], [4.334, 10.125, 9.907], [4.524, 9.905, 11.524], [8.25, 2.53, 9.167], [2.497, 7.604, 7.655], [2.325, 1.44, 11.73], [8.548, 8.969, 5.898], [0.393, 4.509, 6.634], [10.228, 9.016, 12.062], [6.854, 7.806, 7.372], [10.115, 5.268, 8.997], [3.886, 1.082, 9.349], [4.18, 8.398, 11.921], [9.142, 8.653, 8.468], [6.147, 5.694, 6.098], [2.276, 0.732, 5.668], [8.913, 0.657, 7.435], [1.341, 4.516, 10.776], [10.33, 0.14, 5.29], [1.235, 3.197, 17.93], [8.212, 4.478, 7.341], [10.15, 10.535, 11.549], [4.796, 1.503, 5.518], [9.208, 4.031, 11.082], [2.027, 4.667, 6.588], [3.099, 6.819, 10.125], [8.688, 0.394, 12.095], [5.111, 2.081, 9.748], [0.05, 9.358, 8.888], [5.292, 3.675, 9.51], [3.42, 0.354, 12.255], [6.027, 10.338, 11.949], [1.79, 7.628, 12.542], [6.69, 4.342, 6.799], [7.545, 0.778, 5.174], [4.416, 7.71, 5.903], [2.776, 3.269, 6.178], [7.287, 0.632, 11.351], [5.593, 3.934, 7.941], [2.401, 5.958, 5.62], [9.656, 5.201, 7.45], [9.346, 6.672, 6.839], [7.195, 2.243, 11.581], [8.824, 0.057, 5.903], [2.808, 4.291, 11.367], [0.596, 7.832, 11.434], [0.884, 8.32, 9.878], [1.202, 10.078, 5.995], [2.55, 5.073, 8.076], [4.798, 6.534, 8.22], [10.243, 6.462, 11.359], [3.932, 4.243, 10.168], [6.364, 1.635, 5.931], [6.601, 4.257, 10.29], [6.475, 1.238, 7.513], [7.885, 3.292, 10.558], [3.366, 1.736, 6.285], [7.773, 1.135, 8.497], [0.888, 9.844, 7.586], [4.045, 6.862, 11.448], [8.456, 7.984, 7.163], [6.737, 3.186, 5.686], [3.404, 5.515, 12.304], [7.394, 0.212, 9.769], [1.851, 8.677, 5.402], [3.345, 9.962, 18.542], [4.558, 2.892, 23.105], [3.698, 3.46, 18.789], [8.031, 6.494, 19.401], [2.637, 4.784, 17.582], [2.807, 1.744, 23.53], [2.706, 0.953, 19.85], [6.242, 1.867, 19.732], [2.805, 10.81, 22.002], [6.31, 10.808, 22.0], [9.708, 7.214, 16.023], [4.558, 4.145, 21.524], [5.17, 2.24, 16.053], [6.31, 9.436, 23.47], [9.808, 9.434, 23.482], [8.069, 9.397, 21.519], [1.617, 9.516, 14.082], [2.806, 6.996, 23.531], [2.505, 8.445, 19.347], [4.558, 1.421, 21.715], [9.805, 5.555, 22.006], [8.057, 6.673, 21.711], [6.309, 1.743, 23.528], [10.327, 7.967, 18.12], [3.109, 10.159, 15.245], [4.557, 8.143, 23.102], [5.7, 5.127, 13.008], [1.05, 9.397, 21.519], [8.06, 4.147, 21.522], [7.702, 8.161, 18.552], [4.003, 9.136, 16.822], [1.012, 6.129, 17.425], [1.057, 1.424, 21.713], [2.804, 5.556, 22.009], [4.556, 6.67, 21.716], [1.49, 2.535, 19.76], [9.482, 3.798, 14.411], [6.309, 4.185, 23.477], [2.106, 10.81, 17.03], [8.06, 1.424, 21.71], [5.238, 10.332, 19.068], [0.018, 1.396, 19.23], [1.057, 4.146, 21.526], [2.804, 9.436, 23.47], [6.308, 6.995, 23.529], [8.06, 2.891, 23.104], [6.308, 5.557, 22.006], [4.774, 7.452, 15.846], [4.559, 9.395, 21.519], [6.396, 6.252, 16.764], [0.6, 2.265, 15.352], [5.424, 3.642, 19.552], [9.867, 6.029, 19.978], [6.343, 5.472, 19.882], [3.231, 3.816, 15.864], [8.059, 8.143, 23.102], [5.017, 9.767, 14.57], [9.803, 4.183, 23.48], [7.134, 1.892, 16.293], [0.302, 1.308, 17.17], [1.054, 8.144, 23.103], [2.409, 5.525, 19.676], [9.804, 6.991, 23.531], [9.808, 10.805, 22.004], [9.808, 1.74, 23.531], [1.055, 6.672, 21.715], [1.157, 7.045, 19.459], [3.805, 6.253, 17.038], [3.086, 7.855, 14.626], [8.554, 8.699, 16.849], [2.808, 4.186, 23.481], [1.057, 2.89, 23.108], [4.831, 3.503, 13.936], [7.649, 4.823, 13.292], [6.428, 3.811, 17.687], [7.429, 4.251, 15.578], [7.073, 10.988, 14.952], [8.258, 4.361, 14.366], [5.423, 6.451, 14.258], [2.125, 8.292, 13.742], [0.808, 1.034, 12.088], [7.146, 4.979, 16.957], [3.275, 1.606, 14.66], [4.092, 2.816, 15.104], [7.032, 0.738, 17.818], [0.038, 7.051, 17.079], [9.078, 2.505, 16.413], [9.546, 10.334, 16.763], [5.55, 6.331, 11.416], [8.404, 5.284, 17.774], [6.77, 8.756, 15.753], [9.933, 2.885, 15.35], [6.153, 0.782, 18.867], [6.284, 9.858, 15.047]]}, "run_times": ["melt and quench of 2 cells with the learned potential PET-MAD, 64 runs (166 atoms): 1,981 to 5,864 s each on 4 vCPUs (AMD EPYC, Intel Xeon).", "r²SCAN relaxation, 127 runs (166 atoms): 99 to 917 s each on 16 vCPUs (AMD EPYC, Intel Xeon).", "HSE06 single point, 4 runs (166 atoms): 399 to 1,049 s each on 16 vCPUs (AMD EPYC, Intel Xeon)."]}